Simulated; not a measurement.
{"material": "amorphous Ge₂₉As₂₁Te₄₂Se₈", "nominal_atomic_percent": {"As": 21.0, "Ge": 29.0, "Se": 8.0, "Te": 42.0}, "how_its_cells_were_made": "A learned potential (a NEP) cooled 6 melts of about 100 atoms (starting temperature 1200 K) at 0.7 K/ps, under 0.3 GPa, and another, PET-MAD, annealed them. VASP, in r²SCAN+rVV10 without spin, then relaxed each glass's atoms and volume at 0 K. The melts were cooled under a load, which was chosen to bring six trial glasses near their measured densities. So fast a quench leaves more disorder than a real glass has, and the composition may really crystallise or unmix.", "cell": "Number 2 of 6. One cell's values scatter about the glass's.", "atoms_in_the_cell": {"As": 22, "Ge": 30, "Se": 8, "Te": 43}, "structure": {"method": "A learned potential's quench, last relaxed in r²SCAN+rVV10 by our DFT code.", "cubic_cell_side_angstrom": 14.769, "positions_angstrom": {"As": [[0.46, 3.44, 13.57], [4.28, 8.23, 13.61], [13.12, 7.76, 1.13], [4.42, 8.08, 6.02], [5.94, 13.31, 3.79], [8.44, 5.34, 10.17], [13.97, 5.51, 2.0], [4.7, 1.33, 6.81], [6.52, 9.3, 5.85], [10.3, 12.31, 0.64], [2.25, 5.8, 0.04], [12.15, 11.42, 4.21], [1.32, 10.31, 5.88], [0.64, 5.14, 11.79], [0.59, 7.05, 13.44], [2.38, 8.55, 4.37], [3.42, 7.68, 1.08], [3.82, 5.89, 12.89], [14.07, 1.56, 12.48], [1.03, 1.26, 10.7], [12.29, 2.59, 11.06], [2.14, 8.74, 12.38]], "Ge": [[14.0, 9.79, 4.62], [9.88, 1.08, 7.3], [7.66, 7.28, 6.71], [12.56, 11.96, 8.23], [10.4, 5.51, 8.61], [2.77, 12.34, 11.86], [4.72, 13.27, 0.46], [7.31, 0.41, 13.72], [6.68, 6.34, 8.77], [13.23, 11.71, 13.1], [6.94, 10.88, 1.9], [5.36, 6.24, 1.97], [4.36, 12.25, 7.21], [5.29, 0.78, 12.25], [5.81, 1.36, 9.03], [0.26, 8.95, 7.67], [12.98, 4.91, 11.39], [6.4, 14.59, 5.84], [2.18, 0.96, 4.24], [13.62, 13.29, 4.91], [8.03, 5.68, 13.6], [9.96, 0.67, 2.94], [10.73, 12.57, 12.31], [8.59, 13.9, 10.03], [13.97, 2.64, 4.23], [10.33, 9.82, 0.58], [3.85, 8.5, 8.43], [9.57, 3.21, 0.2], [4.99, 5.64, 5.64], [13.2, 4.26, 14.76]], "Se": [[6.79, 12.91, 14.12], [14.39, 13.04, 7.15], [3.22, 10.82, 8.76], [11.9, 5.69, 13.38], [12.33, 6.44, 9.68], [11.24, 8.5, 2.44], [8.89, 3.54, 12.72], [5.76, 14.07, 10.4]], "Te": [[4.48, 0.25, 2.42], [0.66, 13.42, 10.57], [10.78, 11.29, 6.45], [5.58, 4.64, 14.4], [5.68, 8.23, 10.24], [9.56, 0.34, 12.39], [0.3, 9.26, 2.29], [3.13, 14.56, 13.54], [8.28, 1.47, 5.02], [7.1, 8.63, 3.38], [12.85, 12.7, 0.85], [10.2, 7.6, 7.01], [8.19, 2.32, 8.98], [7.64, 1.69, 1.21], [12.2, 0.74, 4.82], [4.22, 10.88, 1.26], [4.61, 4.84, 8.11], [12.3, 4.64, 3.78], [8.43, 11.45, 11.37], [13.92, 2.19, 9.02], [11.8, 9.39, 13.25], [1.26, 6.22, 4.92], [11.89, 2.04, 0.5], [13.52, 7.53, 6.01], [9.46, 9.71, 9.43], [7.0, 12.63, 7.46], [0.93, 2.52, 6.17], [4.68, 2.87, 10.85], [9.21, 5.55, 1.21], [3.58, 4.77, 3.64], [7.49, 5.27, 5.1], [4.13, 11.62, 4.68], [11.28, 3.43, 7.24], [0.97, 13.34, 3.52], [1.26, 10.87, 13.7], [8.77, 7.56, 11.53], [11.57, 13.74, 9.88], [13.72, 10.07, 9.61], [1.65, 7.19, 8.93], [9.4, 12.81, 3.11], [0.8, 2.32, 2.24], [7.89, 9.09, 0.03], [2.92, 14.41, 7.65]]}}, "density": {"method": "The volume that VASP's r²SCAN+rVV10 gave after the learned potential's quench.", "known_error": "It was about 4% under the measured density in 32 chalcogenide glasses and films.", "g_per_cm3": 5.13}, "thermal_conductivity": {"method": "Calculated by the harmonic theory of Allen and Feldman, in r²SCAN+rVV10 without spin, by our plane-wave PAW DFT code. That relaxed the cell's atoms again at its volume, to 0.003 eV/Å, and found its force constants by perturbation theory, at 300 eV and Γ. They were interpolated to 4×4×4 wavevectors, with the long-ranged forces of the Born charges. A mode's diffusivity sums its couplings to the others by the heat flux, and we gave that sum's delta function a Gaussian's standard deviation of 0.33 meV, which is four spacings of the lower half of the modes. The modes have Bose–Einstein statistics, and the structure is frozen at every temperature. Anharmonicity, the long free paths of sound waves, any electrons' heat and a film's interfaces are left out.", "known_error": "It usually reads low, and it failed its check on changes. For about 35 chalcogenide glasses and films at room temperature, it gave a median of about 0.75 of the measured value, and 0.6 to 1.15 for eight in ten. Most bulk selenides read about 0.7, as did Ge₂Sb₂Te₅, the best-measured film, while one laboratory's films and two Te-rich glasses mostly read high. It followed the changes among bulk Ge–Ga–Se glasses, but among like tellurides it did worse than assuming none. Other temperatures are unchecked, and many such glasses soften or crystallise below 600 K.", "at_300_k_w_per_m_k": 0.138, "along_x_y_and_z_at_300_k_w_per_m_k": [0.143, 0.131, 0.142], "by_temperature_w_per_m_k": {"100 K": 0.128, "150 K": 0.134, "200 K": 0.137, "250 K": 0.138, "300 K": 0.138, "400 K": 0.139, "500 K": 0.139, "600 K": 0.14}}, "dielectric_response": {"method": "Perturbation theory in r²SCAN+rVV10 by our DFT code, on one shifted k-point, with the ions' part from the harmonic modes at Γ. One soft mode can dominate that part in a cell.", "known_error": "These weren't checked against measurements, and defect levels in a quenched cell's gap can inflate them. In 99 chalcogenide cells the electronic constant was a median 6% above that of a method in VASP, and the static one 9%. In this cell, the program warned that the k-points may be too few for this response.", "electronic_dielectric_constant": 15.3, "static_dielectric_constant": 24.1, "mean_born_charges_e": {"As": 0.26, "Ge": 2.04, "Se": -1.93, "Te": -1.2}}, "run_times": ["r²SCAN+rVV10 relaxation, perturbation theory with a field and Allen–Feldman sums in our DFT code (103 atoms): 3,001 s on 16 vCPUs (AMD EPYC)."]}